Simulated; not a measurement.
{"property": "capture of carriers at a defect's level", "host": "α-quartz SiO₂", "formula": "SiO2", "space_group": "P3_221", "defect": "a vacancy of O next to a vacancy of O", "symbol": "v_O–v_O", "level": "(+1/0)", "method": "Every value is calculated by DFT, and not measured, in our plane-wave PAW DFT code. Each is under its method's name: the screened hybrid HSE06; DD-r²SCAN, which is r²SCAN with a share of 1/ε∞ = 0.417 of unscreened exact exchange; the middle-range hybrid HISS; or plain r²SCAN, whose gap is too narrow. The cell has 144 sites, on r²SCAN's lattice, with one mean-value k-point and smooth cutoffs centred on 510 eV (HSE06 and HISS) and 540 eV (DD-r²SCAN and r²SCAN). Each charge's start came from a search of many sites, shapes and spins in r²SCAN and HSE06, on an earlier build. HSE06 relaxed those starts. To find two states that a downhill path joins, one charge's structure is then given the other charge and relaxed. Each method relaxed both states at those spins, and followed each along the line through the minima, with closed shells kept unpolarised. Lower electronic states were searched for at both minima's structures, and not at the other points. The points take a looser SCF tolerance than the default, which moved a test's energy by under 0.2 meV. Where the carrier leaves its orbital on the defect, the difference of the two curves is extended as a straight line. Levels have Kumagai and Oba's correction (Phys. Rev. B 89, 195205), and count from that method's own band edges. The ions beyond the cell are added, as a second vibration that a point charge displaces, to the relaxation energies, Huang–Rhys factors, light, barriers and cross-sections. Cross-sections follow Alkauskas, Yan and Van de Walle (Phys. Rev. B 90, 075202), on each method's anharmonic curves. All take HSE06's electron–phonon coupling with the bands within 26 meV of the edge, uncorrected for the cell's charge, and a point charge's Sommerfeld factor at HSE06's harmonic mean mass. That analysis is by our own code. There is no spin–orbit coupling, dispersion term, vibrational entropy or narrowing of the gap by vibrations.", "lab_check": {"result": "This kind missed most of the marks that were set before it was compared with measurements. Only its levels passed. The figures are HSE06's, mostly for Si, Ge and GaN, and no gate oxide or silicon nitride was checked.", "levels": "Passed in HSE06 and DD-r²SCAN, and missed in the other two. 55 of 57 were found, and missed by 0.13 eV on average (10% of the gap), and by up to 0.67. DD-r²SCAN's missed by 0.13, HISS's by 0.18 and r²SCAN's by 0.28. Differences within a host missed by 0.14 eV, which is 90% of their mean size, though those over 0.2 eV had the right sign in 93% of pairs. The only three in oxides (Ga₂O₃ and ZnO) were all about 0.4 eV too shallow (34 to 71% of their depth). HSE06's gaps of GaN and AlN are 8% too narrow, and the other hybrids' 5 to 16% too wide. Oxides' gaps may be further off.", "relaxation_energies": "Missed. 20 were too large by 0.17 eV on average (53% of the measured mean), as an offset and not a factor, and the other hybrids' were larger still. In GaN about 0.07 eV of that comes from how the measured ones are defined. Changes within a host were good to 28%, and those over 0.1 eV had the right sign in 96% of pairs. Ten phonon energies were 37% too low, largely as they leave out the ions beyond the cell.", "light": "Missed. All 16 energies were too low, by 0.45 eV on average (17%; DD-r²SCAN's missed by 12% and HISS's by 11%) and by up to 1.3 in ZnO, though changes over 0.2 eV within a host all had the right sign. Ten widths in GaN were within 11% on average, but their order was unreliable.", "cross_sections": "Missed badly. 30 of 44 got a value. The 16 that release under three times their relaxation energy were off by a median factor of 10, and by up to 10⁵. The other 14 were off by a median factor of about 6,000, and by up to 10¹⁰ or more, nearly all too low, as were all 7 at attractive centres.", "barriers": "Missed. The cross-sections' own had a value for only 11, which missed by 0.02 eV on average, or as much as their size. Of the 16 classical barriers on the curves, 8 were under 0.1 eV, and the rest were 0.12 to 2.3 eV. So a high barrier or a small cross-section here doesn't show that the real capture is slow."}, "known_error": "A random sample, of 69 levels of 25 defects, was repeated in HSE06 in a cell about twice as large, at one k-point. In gaps over 2 eV the levels moved by 0.3% of the gap on average, the relaxation energies by 1.5% of their mean and the barriers by 5% of theirs. In narrower gaps those were 1.3%, 7% and 27%, the last mostly in a few cases. Cross-sections typically moved under twofold, but at worst by over 10⁵ (in Ge). By the later, fuller set of those repeats, about one in nine distances between the minima, and one in seven Huang–Rhys factors, moved by 10% or more. Searching 26 crossings in all coordinates changed their barriers by about 20% of their mean, and lowered 5 by over 0.1 eV. In a small cell, VASP's HSE06 repeated 172 sums of the two relaxation energies to 0.3% of their mean in the wider gaps, and to 0.5% in the narrower. In one more it ended in another electronic state, and was 55% higher. A barrier that rests on an extended curve is rough. Searching 61 defects again, with three times the random moves, found a lower state at 7 of their 183 stable charges (4%).", "definitions": "Q is the mass-weighted distance along the straight line from the higher charge's minimum (x = 0) to the lower's (x = 1). A charge's relaxation energy is its energy at the other's structure above its own minimum. Its phonon energy is from the cell's curvature along Q about that minimum, and its Huang–Rhys factor counts the phonons in its relaxation. A barrier on the curves is the least classical energy at which the two states meet, with the carrier at its band's edge. Tunnelling or a crossing off the line can make a real activation energy far lower, and a repulsive centre's field adds to it. Marcus's is (released − λ)²/4λ, for the mean relaxation energy λ, where the two are within twofold. A capture is inverted if it releases more than the final charge's relaxation energy. Light's energies are vertical ones, between the level and that band's edge. They're given where they lie in the gap and both charges keep the carrier on the defect, and don't show that it glows. A width is at half height, for a Gaussian. It takes one vibration along the line for all those in the cell, and so is narrower than they would give wherever soft and stiff ones both take part. A cross-section is for direct capture by many phonons alone, into one final structure, and is the coefficient over √(3kT/m), with the density-of-states mass. It leaves out capture through excited or hydrogen-like states, other vibrations, Auger capture and light, so a real one can be far larger. The carrier is taken to be in its band, though many oxides trap holes by themselves. A host's atom between the sites, with an empty site beside it, has sometimes just swung aside by about 1 Å, with its bonds whole. A small v is a vacancy.", "notes_with_values_in_HSE06_unless_they_name_another_method": ["Some of these results are doubtful; see the notes after them."], "band_gap_eV": {"HSE06": 7.82, "DD-r²SCAN": 10.58, "HISS": 8.97, "r²SCAN": 6.61}, "level_above_valence_band_eV": {"HSE06": 1.58, "DD-r²SCAN": 3.33, "HISS": 2.25, "r²SCAN": 0.84}, "distance_between_the_minima_u½Å": {"HSE06": 2.53, "DD-r²SCAN": 2.63, "HISS": 2.53, "r²SCAN": 2.52}, "longest_move_of_an_atom_Å": {"HSE06": 0.26, "DD-r²SCAN": 0.27, "HISS": 0.26, "r²SCAN": 0.27}, "part_of_each_relaxation_energy_from_ions_beyond_the_cell_eV": 0.33, "states": [{"charge": 1, "net_spin_μB": 1, "structure_in_HSE06": "A 2-fold site of O is empty. A 2-fold site of O is empty. The two empty sites are 3.40 Å apart. Of the host's other atoms, these have drawn together: Si–Si from 3.06 to 2.40 Å.", "relaxation_is_a_rough_one_from_an_extended_curve_in": "r²SCAN", "relaxation_energy_eV": {"HSE06": 1.49, "DD-r²SCAN": 1.99, "HISS": 1.84, "r²SCAN": 1.64}, "phonon_energy_meV": {"HSE06": 40, "DD-r²SCAN": 41, "HISS": 42, "r²SCAN": 39}, "Huang_Rhys_factor": {"HSE06": 32.0, "DD-r²SCAN": 43.0, "HISS": 38.0, "r²SCAN": 37.0}}, {"charge": 0, "net_spin_μB": 0, "structure_in_HSE06": "A 2-fold site of O is empty. A 2-fold site of O is empty. The two empty sites are 3.40 Å apart. Of the host's other atoms, these have drawn together: Si–Si from 3.06 to 2.41 Å and Si–Si from 3.06 to 2.38 Å.", "relaxation_energy_eV": {"HSE06": 2.24, "DD-r²SCAN": 2.43, "HISS": 2.39, "r²SCAN": 2.16}, "phonon_energy_meV": {"HSE06": 58, "DD-r²SCAN": 59, "HISS": 60, "r²SCAN": 57}, "Huang_Rhys_factor": {"HSE06": 36.0, "DD-r²SCAN": 38.0, "HISS": 37.0, "r²SCAN": 35.0}}], "electron_capture": {"reaction": "v_O–v_O(+1) + e⁻ → v_O–v_O(0)", "centre": "attractive", "energy_released_eV": {"HSE06": 6.24, "DD-r²SCAN": 7.26, "HISS": 6.73, "r²SCAN": 5.76}, "barrier_rests_on_an_extended_curve_in": "HSE06, DD-r²SCAN and HISS", "barrier_on_the_curves_eV": {"DD-r²SCAN": "over 2.5"}, "Marcus's_barrier_eV": {"HSE06": "over 2.5", "DD-r²SCAN": "over 2.5", "HISS": "over 2.5", "r²SCAN": 1.95}, "emitted_light_eV": {"HSE06": 4.0, "DD-r²SCAN": 4.82, "HISS": 4.33, "r²SCAN": 3.6}, "its_width_at_0_K_eV": {"HSE06": 0.85, "DD-r²SCAN": 0.87, "HISS": 0.88, "r²SCAN": 0.83}, "absorbed_light_that_frees_the_carrier_eV": {"HSE06": 7.74, "DD-r²SCAN": 9.24, "HISS": 8.57}, "doubts_on_the_cross_section": "An attractive centre often captures much faster through its hydrogen-like states.", "direct_multiphonon_cross_section_at_300_K_cm²": {"HSE06": "under 1e-24", "DD-r²SCAN": "under 1e-24", "HISS": "under 1e-24", "r²SCAN": "under 1e-24"}, "in_HSE06": {"coupling_eV_per_u½Å": 0.16, "coupling_taken_at": "v_O–v_O(+1)", "Sommerfeld_factor_at_300_K": 25.0}}, "hole_capture": {"reaction": "v_O–v_O(0) + h⁺ → v_O–v_O(+1)", "centre": "neutral", "energy_released_eV": {"HSE06": 1.58, "DD-r²SCAN": 3.33, "HISS": 2.25, "r²SCAN": 0.84}, "barrier_rests_on_an_extended_curve_in": "HSE06, DD-r²SCAN, HISS and r²SCAN", "barrier_on_the_curves_eV": {"HSE06": 0.0, "HISS": 0.02}, "Marcus's_barrier_eV": {"HSE06": 0.01, "DD-r²SCAN": 0.14, "HISS": 0.0, "r²SCAN": 0.15}, "emitted_light_eV": {"HSE06": 0.09, "DD-r²SCAN": 1.34, "HISS": 0.41}, "its_width_at_0_K_eV": {"DD-r²SCAN": 0.75}, "absorbed_light_that_frees_the_carrier_eV": {"HSE06": 3.82, "DD-r²SCAN": 5.76, "HISS": 4.64, "r²SCAN": 3.01}, "no_cross_section": "No usable electron–phonon coupling was obtained."}, "agreement_between_methods": {"the_level_lies": {"in the gap's lower half": "HSE06, DD-r²SCAN, HISS and r²SCAN"}, "the_lower_barrier_on_the_curves_is": {"the hole's": "HSE06, DD-r²SCAN, HISS and r²SCAN"}, "the_electron's_capture_is": {"inverted": "HSE06, DD-r²SCAN, HISS and r²SCAN"}, "the_hole's_capture_is": {"inverted": "HSE06, DD-r²SCAN and HISS", "not inverted": "r²SCAN"}, "range_of_λ_among_the_hybrids_as_percent_of_its_mean": 17}, "atoms_in_HSE06": {"orbital_that_takes_the_carrier": "By Löwdin's projections at x = 0.5 and one k-point, which can make like atoms differ, it has 28% on Si3 (mostly p), 27% on Si4 (mostly p), 9% on O1 (mostly p), 8% on O5 (mostly p), 6% on O2 (mostly p) and 6% on O6 (mostly p), and 1% on the half of the atoms that is furthest from the defect.", "bonds_and_near_distances_that_change_most_Å_from_+1_to_0": ["Si4–Si3 2.860 → 2.385", "Si3–O1 1.578 → 1.626", "O5–Si4 1.583 → 1.629", "Si3–O3 1.584 → 1.629", "Si4–O2 1.575 → 1.619", "Si4–O4 1.582 → 1.623"], "shortest_distances_between_a_vacancy's_neighbours_Å": ["Si–Si 2.40 → 2.41 (3.06 in the perfect crystal)", "Si–Si 2.86 → 2.38 (3.06 in the perfect crystal)"], "columns": "atom | place at x = 0, in Å from the defect's middle | move to x = 1, in Å | moments at x = 0 and 1, in μB | Bader charges likewise", "nearest_atoms": ["Si1 | -0.90 -0.89 1.59 | 0.06 -0.02 -0.01 | 0.01 0.00 | 2.44 2.54", "Si2 | -2.83 -0.80 0.17 | 0.04 0.01 0.01 | 0.00 0.00 | 2.62 2.51", "Si3 | 1.84 -0.84 -0.12 | -0.06 0.19 -0.12 | 0.32 0.00 | 2.89 2.54", "Si4 | 0.61 1.10 -1.82 | 0.16 -0.13 0.16 | 0.31 0.00 | 2.88 2.52", "O1 | 0.47 -0.98 0.66 | 0.07 -0.07 0.07 | 0.07 0.00 | -1.67 -1.68", "O2 | -0.15 2.08 -0.84 | 0.04 -0.01 -0.02 | 0.05 0.00 | -1.67 -1.68", "O3 | 3.12 -0.51 0.75 | -0.01 0.08 -0.07 | 0.03 0.00 | -1.67 -1.68", "O4 | 1.58 1.75 -2.88 | 0.06 -0.03 0.07 | 0.04 0.00 | -1.66 -1.68", "O5 | -0.32 -0.04 -2.39 | 0.01 0.07 -0.03 | 0.06 0.00 | -1.66 -1.67", "O6 | 2.06 -1.91 -1.26 | 0.00 0.01 0.04 | 0.05 0.00 | -1.66 -1.68"]}, "curves_in_HSE06": {"columns": "x | Q in u½Å | the cell's energy in eV above its own minimum, of v_O–v_O(+1) | of v_O–v_O(0). Brackets mark a point that the curve leaves out, as one charge's electrons are changing their state there or before it, and a dash one that wasn't obtained.", "points": ["-1.56 | -3.95 | 2.578 | (7.918)", "-1.13 | -2.85 | 1.388 | 6.309", "-0.72 | -1.82 | 0.586 | 4.630", "-0.33 | -0.84 | 0.130 | 3.087", "0.00 | 0.00 | 0.000 | 1.908", "0.25 | 0.63 | 0.078 | 1.152", "0.50 | 1.26 | 0.319 | 0.551", "0.75 | 1.90 | 0.730 | 0.148", "1.00 | 2.53 | (1.159) | 0.000", "1.25 | 3.16 | (1.515) | 0.170", "1.46 | 3.69 | (1.989) | 0.626", "1.67 | 4.22 | – | 1.429", "1.87 | 4.74 | – | 2.636"]}, "host_crystal": {"primitive_cell_Å": ["4.9192 0.0000 0.0000", "-2.4596 4.2602 0.0000", "0.0000 0.0000 5.4160"], "supercell_matrix": [[-2, 1, 0], [-2, -3, 0], [2, 1, 2]], "nearest_image_Å": 13, "means_over_directions_in_r²SCAN": {"optical_permittivity": 2.4, "static_permittivity": 4.5, "mean_longitudinal_optical_phonon_meV": 124}, "masses_of_one_band_and_valley_in_HSE06": {"electron": {"density_of_states": 0.49, "harmonic_mean": 0.49}, "hole": {"density_of_states": 4.2, "harmonic_mean": 3.0}}}, "notes_on_the_results": {"notes_with_values_in_HSE06_unless_they_name_another_method": ["This v_O–v_O(+1) lies 0.52 eV above the lowest that was found at that charge, and so is metastable. The level between the two charges' lowest states is at 2.10 eV from the valence band's edge.", "v_O–v_O(+1) is never the lowest charge (a negative U), by at least 0.74 eV: +2 and 0 are equal at 2.84 eV from the valence band's edge.", "In HSE06, HISS and r²SCAN the carrier changes its orbital on the defect between the minima. The curves keep to one orbital, so barriers beyond that change are less sure.", "A level that involves a strongly relaxed state can depend on the cell. "]}, "run_times": ["HSE06 relaxation and search for lower electronic states in our DFT code, 4 runs (142 atoms): 16 to 27 s each on one H100.", "HSE06 in our DFT code: both charges' relaxations, the points of both curves, and the searches for lower electronic states (142 atoms): 108 s on one H100.", "HSE06 relaxation of the perfect supercell, and band edges in the primitive cell, in our DFT code (144 atoms): 15 s on one H200.", "HSE06 electron–phonon couplings with the band edges in our DFT code (142 atoms): 119 s on one H100.", "DD-r²SCAN in our DFT code: both charges' relaxations, the points of both curves, and the searches for lower electronic states (142 atoms): 156 s on one H100.", "DD-r²SCAN relaxation of the perfect supercell, and band edges in the primitive cell, in our DFT code (144 atoms): 14 s on one H200.", "HISS in our DFT code: both charges' relaxations, the points of both curves, and the searches for lower electronic states (142 atoms): 157 s on one H100.", "HISS relaxation of the perfect supercell, and band edges in the primitive cell, in our DFT code (144 atoms): 24 s on one H200.", "r²SCAN in our DFT code: both charges' relaxations, the points of both curves, and the searches for lower electronic states (142 atoms): 527 s on 32 vCPUs (AMD EPYC 9755).", "r²SCAN relaxation of the perfect supercell, and band edges in the primitive cell, in our DFT code (144 atoms): 10 s on 32 vCPUs (AMD EPYC)."]}